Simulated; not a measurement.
{"formula": "Hf3Ru4Zn", "space_group": "P4/mmm", "property": "optical response and colour of a metal", "method": {"name": "r²SCAN", "program": "dft", "known_error": "In our tests on 21 metals, its reflectance near 633 nm missed the measured one by 4 percentage points in the median, but by 19 to 28 in copper, TiN and AuAl₂, and in an earlier test by 38 in VN."}, "notes": ["The spectrum is that of independent particles, without local fields or spin–orbit coupling. The free electrons' damping isn't calculated, but taken as 0.1 eV. The transitions between bands are smeared by 0.1 eV, and their lifetimes, which would smooth peaks and dips, are left out.", "A reflectance is a flat surface's at normal incidence, and the colour is that of its mirror reflection in daylight. They and ε are means over polarisations. The film is free-standing and has that mean ε, and the sunlight is AM1.5G. The sphere is far smaller than the wavelength, and a value for a range is a mean over photon energy. The dip is the lowest clear local minimum from 390 to 750 nm, and its place is only rough.", "The lowest plasmon is taken as the first energy at which ε₁ rises through zero with an ε₂ under 2, or under 5 if that zero is sharp. The strongest peak of energy loss can lie far higher. Over 8 eV ε₁ often grazes zero, so the plasmon can be many eV wide, and another zero could have counted. Its energy hasn't been tested against measurement."], "values": {"unscreened_plasma_energy_of_free_electrons_eV": 5.0, "least_unscreened_plasma_energy_over_polarisations_eV": 4.94, "polarisation_of_plasmon_and_onset": "none, as they are those of the mean ε", "lowest_plasmon_eV": 12.86, "interband_onset_eV": null, "reflectance_percent": {"450 nm": 45, "550 nm": 51, "633 nm": 49, "650 nm": 48}, "permittivity_at_633_nm": {"ε1": 14, "ε2": 20}, "dip_in_reflectance": {"wavelength_nm": 460, "reflectance_percent": 45}, "interband_ε2": {"0.5 eV": 33, "0.75 eV": 17, "1 eV": 10, "1.25 eV": 12, "1.5 eV": 15, "2 eV": 21, "3 eV": 19, "5 eV": 12}, "colour_CIELAB": {"L*": 76, "a*": -1, "b*": 4, "C*": 5}, "sunlight_absorbed_by_an_opaque_piece_percent": 48, "daylight_through_a_10_nm_film_percent": 21, "width_of_hyperbolic_range_eV": 0.0, "absorption_of_a_small_sphere_in_water_um2_per_um3": {"400 to 700 nm": 9.9, "700 to 1350 nm": 6.7}, "mean_interband_ε2_from_800_to_2500_nm": 15}, "structure": {"cell": {"a": 3.21, "c": 12.399}, "sites": [["Hf", "1a", 0, 0, 0], ["Hf", "2g", 0, 0, 0.2644], ["Ru", "2h", 0.5, 0.5, 0.1286], ["Ru", "2h", 0.5, 0.5, 0.3864], ["Zn", "1b", 0, 0, 0.5]], "relaxed_in": "r²SCAN", "starting_structure": "a calculated one from the Alexandria database"}, "ground_state": {"method": "r²SCAN", "program": "dft", "energy_above_hull_meV_per_atom": 20, "magnetic_order": "none"}, "notes_on_the_results": {"notes": ["The free electrons' plasma energy is 5.00 eV (5.0 across c and 4.9 along c). The mean ε₁ first rises through zero at 1.13 eV, but with an ε₂ of 12 that is too damped to count as a plasmon. The lowest zero that is sharp, or has little loss, is the plasmon at 12.86 eV.", "Up to 8 eV, the mean ε₂ of the transitions between bands has a local peak of 24 at 2.1 eV. It is already over 1 at 0.3 eV, the lowest energy that is looked at, so no onset is given. A clear window, in which it stays under 1 just above the plasmon, is looked for only where the plasmon lies under 5 eV.", "Between 0.5 and 5 eV, a small sphere of it in water absorbs with its most prominent peak at 1.06 eV, where its cross-section for each volume is 8.6 μm² per μm³ and ε is −0.66 + 11i for the polarisation that absorbs most. By 5 eV that cross-section has risen further, to 43. The sphere's plasmon needs ε₁ near −3.5 and a small ε₂.", "From 1.08 eV to 1.33 eV, ε₁ is negative for one polarisation and positive for another, and that is the widest of several such stretches. But to count as hyperbolic it has to be larger in size than ε₂ in both, and no such range is 0.05 eV wide. Within that stretch it comes nearest at 1.15 eV, where ε is 4.4 + 11i across c and −5.6 + 14i along c."]}, "run_times": {"this_property": ["r²SCAN single point with independent-particle optics (8 atoms, 484 k-points, 242-point k-mesh for the optics, 152 bands, k·p interpolation between the k-points): 2.5 min on 4 vCPUs (AMD EPYC)."]}}